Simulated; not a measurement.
{"formula": "SrSc2O4", "space_group": "Pnma", "property": "lattice thermal conductivity", "of": {"temperature_K": 300}, "method": {"name": "the phonons' Boltzmann equation with three-phonon, four-phonon and isotope scattering, and wave-like tunnelling between branches, on forces from r²SCAN", "program": "Our DFT code, phono3py 4.13 and FourPhonon 1.3, with our own scripts for the force constants", "known_error": "In our test of r²SCAN near 300 K on 44 crystals that are bonded in three dimensions, it lay typically 13% above single crystals' measured values and 50% above polycrystals', and one in ten was off by a factor of 2."}, "notes": ["The crystal is taken as perfectly ordered, and any mixing of its elements on one kind of site, as in a solid solution, would usually lower the conductivity, and greatly if their masses differ widely.", "The conductivity is a mean over directions, for the perfect lattice as it is at 0 K, whether or not that survives to this temperature.", "The force constants were fitted to the forces in 50 randomly displaced supercells, with Born charges found by perturbation theory in our DFT code with r²SCAN.", "The strongest bonds set the cubic forces' share, which says little of a loosely held atom.", "The carriers' medians are weighted by the heat that each mode carries, and that of the free path needn't be the product of the other two. These medians follow whichever modes still carry the heat, so more scattering can raise them.", "The carriers' speed along a direction is only its part that way, and the figures that name no direction are of the mean.", "Branches are counted from the lowest at each wavevector.", "The phonons' mesh has 195 wavevectors, and a listed mode's share of the heat is that of all its equivalent wavevectors together. The modes nearest Γ also stand for the longer waves that the mesh misses, so their shares, and those of the lowest frequencies, depend on the mesh.", "Tunnelling between branches is in the conductivity, and is left out of the shares of the heat and of the medians.", "The grains' walls are taken to scatter every phonon. The values by axis within one grain have the bulk crystal's tunnelling.", "An element's sites are numbered in the order in which the structure lists them.", "Wavevectors q are in the reciprocal axes of the conventional cell.", "The remaining notes are on the crystal's structure and ground state.", "The gap in r²SCAN is typically 20 to 30% too narrow, by our tests."], "caution": "The crystal's structure or ground state is in some doubt; see the notes after the results.", "structure": {"cell": {"a": 9.696, "b": 3.186, "c": 11.295}, "sites": [["Sr", "4c", 0.2447, 0.25, 0.1537], ["Sc", "4c", 0.0697, 0.25, 0.39], ["Sc", "4c", 0.0787, 0.25, 0.8939], ["O", "4c", 0.0745, 0.25, 0.5737], ["O", "4c", 0.2925, 0.25, 0.8403], ["O", "4c", 0.3835, 0.25, 0.5205], ["O", "4c", 0.4782, 0.25, 0.2834]], "relaxed_in": "r²SCAN", "starting_structure": "a calculated one from the Alexandria database"}, "values": {"conductivity_W_per_m_K": 7.2, "conductivity_by_axis_W_per_m_K": {"a": 5.4, "b": 11, "c": 4.9}, "isotopically_pure_conductivity_W_per_m_K": 7.2, "conductivity_in_100_nm_grains_W_per_m_K": 5.1, "conductivity_by_axis_within_one_100_nm_grain_W_per_m_K": {"a": 3.4, "b": 8.8, "c": 3.1}, "frequency_below_which_heat_is_carried_in_100_nm_grains_cm-1": {"50%": 115, "90%": 286}, "percent_of_heat_by_the_lowest_three_branches_in_100_nm_grains": 39, "lattice_thermal_diffusivity_mm2_per_s": 2.7, "isochoric_heat_capacity_MJ_per_m3_K": 2.65, "heat_carriers": {"median_free_path_nm": 26, "median_speed_km_per_s": 3.8, "median_lifetime_ps": 7.4, "percent_of_heat_capacity_that_carries_half_the_heat": 0.83}, "heat_carriers_along_the_best_direction": {"median_speed_km_per_s": 2.6, "median_lifetime_ps": 3.8, "percent_of_heat_capacity_that_carries_half_the_heat": 2.7}, "heat_carriers_along_the_worst_direction": {"median_speed_km_per_s": 3.3, "median_lifetime_ps": 15, "percent_of_heat_capacity_that_carries_half_the_heat": 0.17}, "frequency_below_which_heat_is_carried_cm-1": {"50%": 85, "90%": 233}, "percent_of_heat_by_frequency_cm-1": {"0 to 50": 17, "50 to 100": 41, "100 to 150": 12, "150 to 200": 13, "200 to 250": 7, "250 to 300": 3, "300 to 350": 2, "over 350": 3}, "percent_of_heat_by_branch": {"1": 18, "2": 23, "3": 14, "4": 3, "5": 5, "6": 2, "7 to 84": 36}, "modes_that_carry_the_most_heat": [{"branch": 3, "at": "q = (0, 1/13, 0)", "equivalent_wavevectors": 2, "frequency_cm-1": 67, "speed_km_per_s": 7.8, "lifetime_ps": 19, "percent_of_heat": 3.7}, {"branch": 3, "at": "q = (1/5, 0, 0)", "equivalent_wavevectors": 2, "frequency_cm-1": 50, "speed_km_per_s": 7.2, "lifetime_ps": 25, "percent_of_heat": 3.3}, {"branch": 2, "at": "q = (1/5, 1/13, 1/3)", "equivalent_wavevectors": 8, "frequency_cm-1": 66, "speed_km_per_s": 4.3, "lifetime_ps": 15, "percent_of_heat": 2.9}, {"branch": 2, "at": "q = (1/5, 0, 0)", "equivalent_wavevectors": 2, "frequency_cm-1": 30, "speed_km_per_s": 4.3, "lifetime_ps": 60, "percent_of_heat": 2.9}, {"branch": 2, "at": "q = (0, 0, 1/3)", "equivalent_wavevectors": 2, "frequency_cm-1": 43, "speed_km_per_s": 4.2, "lifetime_ps": 35, "percent_of_heat": 2.7}, {"branch": 2, "at": "q = (1/5, 1/13, 0)", "equivalent_wavevectors": 4, "frequency_cm-1": 50, "speed_km_per_s": 4.6, "lifetime_ps": 23, "percent_of_heat": 2.5}, {"branch": 2, "at": "q = (0, 1/13, 1/3)", "equivalent_wavevectors": 4, "frequency_cm-1": 57, "speed_km_per_s": 4.2, "lifetime_ps": 22, "percent_of_heat": 2.5}, {"branch": 3, "at": "q = (1/5, 1/13, 0)", "equivalent_wavevectors": 4, "frequency_cm-1": 79, "speed_km_per_s": 7.0, "lifetime_ps": 9.6, "percent_of_heat": 2.5}], "heat_capacity_weighted_anharmonic_linewidth_percent_of_frequency": 1.8, "cubic_forces_at_classical_thermal_displacements_percent_of_harmonic": 13, "four_phonon_percent_of_heat_carrying_phonons_scattering": 4, "tunnelling_percent_of_conductivity": 7}, "ground_state": {"method": "r²SCAN", "program": "our DFT code", "energy_above_hull_meV_per_atom": 0, "magnetic_order": "none"}, "notes_on_the_results": {"notes": ["The conductivity would be 4% higher without four-phonon scattering, and 1% lower in the relaxation-time approximation.", "Our own correction for the longest sound waves, which phono3py's mesh samples poorly, gives 15% of the conductivity.", "Tunnelling isn't calculated again for the mean values without four-phonon scattering, with one isotope of each element and in grains, but is held at 0.53 W/(m K).", "By the fitted force constants, the lowest optical mode at Γ is 92 cm⁻¹, moving the atoms mostly along b, with 67% of its kinetic energy on Sr and 23% on Sc (21% on Sc1); and the lowest mode of the waves that double the cell, at q = (0, 0, 1/2), is 61 cm⁻¹, moving the atoms mostly along b, with 47% of its kinetic energy on Sr, 33% on Sc (18% on Sc1 and 15% on Sc2) and 20% on O.", "A separate calculation of its harmonic spectrum, by frozen waves, found no imaginary mode at its own wavevectors.", "The remaining notes are on the crystal's structure and ground state.", "Only estimates put some other structures of this formula higher, so one may still be lower. They rest partly on a stored DFT result in ABINIT's r²SCAN, shifted by a fit to the scale of our DFT code's r²SCAN, and partly on a structure that a learned potential relaxed, and DFT didn't."]}, "run_times": {"this_property": ["Drawing of randomly displaced supercells: 2 s on 4 vCPUs (AMD EPYC).", "Our DFT code, r²SCAN single point, 54 runs: from 10 s (112 atoms, 2 k-points) to 54 s (140 atoms, 2×2×2 k-mesh) on 16 vCPUs, summing to 18 min.", "Our DFT code, r²SCAN DFPT permittivity and Born charges with their ground state (28 atoms, 24 k-points, further k-points of its own for the field's response): 25 s on 16 vCPUs (AMD EPYC).", "phono3py and FourPhonon, phonon Boltzmann transport with three-phonon scattering and randomly sampled four-phonon processes, after a fit of force constants to given forces (28 atoms, 195 three-phonon q-points): 6.7 min on 16 vCPUs (AMD EPYC).", "Together these used 6.7 vCPU-hours."]}}